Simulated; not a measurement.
{"formula": "Y2NBr2Cl", "space_group": "C2/m", "property": "phonon spectrum", "method": {"name": "harmonic phonons by finite displacements in r²SCAN+rVV10", "program": "The DFT code for the forces and phonopy 4.13 for the interpolation, with our own scripts for the force constants and sums", "known_error": "In our tests of r²SCAN on insulators without moments, the highest optical frequency at Γ, without any longitudinal shift, was typically 1.3% from the measured one (91 crystals) and the entropy at 298 K 1.2% (62), with nine in ten within about 6 and 4%, but one soft polar mode was 30% too low."}, "notes": ["The force constants are from frozen waves at 6 distinct wavevectors, on a superlattice that is at least 7 Å across.", "The LO–TO splitting is from Born charges and ε∞ found by perturbation theory with r²SCAN.", "On a superlattice under 10 Å across the displacements may be off by 5% or more, since it has few of the long waves on which they rest.", "The sums over the modes are given whether or not the crystal survives to each temperature, and leave out anharmonicity and thermal expansion.", "An instability between the calculated wavevectors could be missed, as could a weak one to a uniform strain.", "The Debye temperature is that of a Debye spectrum with the same mean frequency, and can lie far from the usual one, which rests on the sound waves.", "The dispersion's lines are in the reciprocal axes of the conventional cell, and run from Γ up to the wave that doubles the primitive cell. A point with * is interpolated, which is least sure for the lowest branches, and can make a real mode imaginary. At ζ = 0 the longitudinal modes have their shift for that direction. On a superlattice under 10 Å across, a low mode with * can be off by half or more, as one was in our test of HfVGe.", "Wavevectors q are in the reciprocal axes of the conventional cell.", "The remaining notes are on the crystal's structure and ground state.", "The gap of a halide in r²SCAN+rVV10 is typically 25 to 35% too narrow, by our tests."], "caution": "The crystal's structure or ground state is in some doubt; see the notes after the results.", "values": {"has_imaginary_modes": false, "highest_frequency_cm-1": 598, "optical_frequencies_at_gamma_cm-1": [73, 74, 75, 86, 94, 100, 102, 116, 118, 124, 128, 136, 145, 148, 149, 158, 166, 171, 183, 193, 209, 212, 222, 224, 231, 254, 276, 345, 385, 449, 499, 554, 597], "frequencies_at_zone_boundary_cm-1": {"q = (0, 0, 1/2)": [26, 35, 43, 49, 67, 86, 90, 102, 105, 106, 109, 115, 122, 124, 135, 145, 147, 150, 152, 172, 172, 186, 203, 207, 218, 222, 224, 237, 253, 277, 345, 385, 450, 542, 579, 598], "q = (1, 0, 1/2)": [31, 35, 40, 63, 71, 74, 79, 84, 95, 102, 118, 122, 123, 127, 135, 143, 145, 150, 160, 165, 180, 182, 196, 204, 218, 229, 235, 242, 253, 273, 345, 385, 450, 502, 594, 597], "q = (1, 0, 0)": [35, 42, 42, 53, 73, 78, 92, 100, 103, 105, 110, 115, 121, 123, 132, 144, 145, 149, 159, 164, 169, 170, 197, 212, 218, 229, 232, 253, 254, 276, 345, 385, 452, 539, 583, 588], "q = (1/2, 1/2, 1/2)": [78, 85, 87, 95, 100, 103, 109, 116, 117, 121, 122, 127, 130, 142, 149, 150, 156, 163, 172, 175, 184, 186, 189, 193, 209, 210, 223, 248, 248, 260, 407, 444, 476, 515, 522, 553], "q = (1/2, 1/2, 0)": [79, 86, 86, 97, 100, 101, 110, 113, 117, 122, 125, 127, 129, 143, 148, 149, 157, 163, 173, 173, 183, 184, 189, 194, 208, 210, 223, 248, 251, 256, 407, 444, 476, 515, 521, 553]}, "dispersion_cm-1": {"(ζ, 0, 0)": {"ζ = 0": [0, 0, 0, 73, 74, 75, 86, 95, 100, 102, 116, 118, 126, 128, 140, 145, 148, 149, 159, 171, 171, 187, 193, 209, 222, 224, 231, 235, 254, 276, 345, 385, 449, 528, 580, 597], "ζ = 1/2*": [22, 26, 44, 58, 61, 82, 86, 101, 101, 107, 113, 116, 121, 129, 131, 144, 149, 151, 155, 168, 171, 177, 196, 211, 219, 227, 233, 243, 255, 276, 345, 385, 450, 534, 580, 594], "ζ = 1": [35, 42, 42, 53, 73, 78, 92, 100, 103, 105, 110, 115, 121, 123, 132, 144, 145, 149, 159, 164, 169, 170, 197, 212, 218, 229, 232, 253, 254, 276, 345, 385, 452, 539, 583, 588]}, "(0, ζ, 0)": {"ζ = 0": [0, 0, 0, 74, 74, 75, 86, 94, 100, 102, 116, 124, 128, 133, 136, 145, 149, 152, 158, 166, 171, 183, 193, 209, 212, 224, 229, 231, 254, 276, 345, 449, 496, 499, 554, 597], "ζ = 1/2*": [79, 85, 86, 96, 99, 101, 108, 117, 119, 120, 123, 127, 130, 144, 146, 153, 156, 161, 175, 177, 177, 182, 188, 199, 208, 209, 222, 248, 251, 257, 407, 444, 476, 515, 521, 553], "ζ = 1": [35, 42, 42, 53, 73, 78, 92, 100, 103, 105, 110, 115, 121, 123, 132, 144, 145, 149, 159, 164, 169, 170, 197, 212, 218, 229, 232, 253, 254, 276, 345, 385, 452, 539, 583, 588]}, "(0, 0, ζ)": {"ζ = 0": [0, 0, 0, 73, 74, 75, 86, 95, 100, 102, 116, 118, 125, 128, 142, 145, 148, 149, 159, 171, 179, 191, 193, 209, 218, 222, 224, 231, 254, 276, 345, 385, 449, 541, 583, 597], "ζ = 1/4*": [16, 18, 42, 59, 61, 84, 87, 100, 102, 107, 115, 117, 121, 128, 135, 145, 148, 148, 158, 172, 175, 188, 199, 208, 218, 222, 224, 234, 254, 277, 345, 385, 449, 542, 581, 597], "ζ = 1/2": [26, 35, 43, 49, 67, 86, 90, 102, 105, 106, 109, 115, 122, 124, 135, 145, 147, 150, 152, 172, 172, 186, 203, 207, 218, 222, 224, 237, 253, 277, 345, 385, 450, 542, 579, 598]}}, "density_of_states": {"bin_width_cm-1": 40, "percent_of_modes": [2, 7, 20, 21, 15, 12, 7, 0, 1, 1, 2, 5, 2, 3, 3]}, "mean_frequency_cm-1": 205, "mean_frequency_by_element_cm-1": {"Y": 171, "N": 468, "Br": 117, "Cl": 189}, "debye_temperature_of_the_mean_frequency_K": 394, "widest_gap_cm-1": 68, "branch_groups": [{"branches": 30, "range_cm-1": [0, 277], "kinetic_energy_percent": {"Br": 40, "Y": 39, "Cl": 20}}, {"branches": 6, "range_cm-1": [345, 598], "kinetic_energy_percent": {"N": 95}}], "zero_point_energy_meV_per_atom": 38.2, "vibrational_free_energy_meV_per_atom": {"50 K": 38, "100 K": 34, "200 K": 16, "298 K": -12, "600 K": -139, "1000 K": -365}, "vibrational_entropy_J_per_K_mol_atoms": {"50 K": 3.3, "100 K": 10.7, "200 K": 22.9, "298 K": 31.5, "600 K": 48.0, "1000 K": 60.5}, "isochoric_heat_capacity_J_per_K_mol_atoms": {"50 K": 6.8, "100 K": 14.5, "200 K": 20.4, "298 K": 22.5, "600 K": 24.2, "1000 K": 24.7}, "isochoric_specific_heat_at_298_K_J_per_g_K": 0.348, "mean_on_site_force_constant_N_per_m": {"Y": 184, "N": 189, "Br": 72, "Cl": 81}, "rms_displacement_along_one_axis_at_298_K_Å": {"Y": 0.09, "N": 0.093, "Br": 0.106, "Cl": 0.105}, "rms_displacement_along_one_axis_at_0_K_Å": {"Y": 0.038, "N": 0.056, "Br": 0.045, "Cl": 0.054}, "rms_displacement_by_axis_at_298_K_Å": {"Y": {"a": 0.101, "b": 0.081, "c": 0.093}, "N": {"a": 0.104, "b": 0.088, "c": 0.093}, "Br": {"a": 0.108, "b": 0.109, "c": 0.101}, "Cl": {"a": 0.107, "b": 0.105, "c": 0.108}}}, "structure": {"cell": {"a": 15.981, "b": 3.851, "c": 10.578, "beta": 118.97}, "sites": [["Y", "4i", 0.0862, 0, 0.4533], ["Y", "4i", 0.367, 0, 0.2128], ["N", "4i", 0.0733, 0, 0.6551], ["Br", "4i", 0.16, 0, 0.0224], ["Br", "4i", 0.4441, 0, 0.7674], ["Cl", "4i", 0.2811, 0, 0.3931]], "relaxed_in": "r²SCAN+rVV10", "starting_structure": "a calculated one from the Open Quantum Materials Database"}, "ground_state": {"method": "r²SCAN+rVV10", "program": "dft", "energy_above_hull_meV_per_atom": 0, "magnetic_order": "none"}, "notes_on_the_results": {"notes": ["The optical frequencies at Γ are without the shift of the longitudinal modes, which takes none above the highest.", "The zone's boundary is listed only where a wave doubles the cell. The softest mode there has 52% of its kinetic energy on Y, 31% on Br and 13% on Cl, and moves the atoms mostly along b.", "The remaining notes are on the crystal's structure and ground state.", "The crystal's strongest bonds, judged by their lengths, formed layers before its relaxation, and now form a three-dimensional network."]}, "run_times": {"this_property": ["r²SCAN+rVV10 single point (12 atoms, 96 k-points): 22 s on 4 vCPUs (Intel Xeon).", "r²SCAN+rVV10 single point, 96 runs: from 9 s (12 atoms, 96 k-points) to 47 s (24 atoms, 48 k-points) on 16 vCPUs (Intel Xeon), summing to 45 min.", "r²SCAN DFPT permittivity and Born charges with their ground state (12 atoms, 60 k-points, further k-points of its own for the field's response): 21 s on 16 vCPUs (Intel Xeon).", "phonopy, phonon spectrum and thermal properties from given force constants (12 atoms): 4 s on 4 vCPUs (AMD EPYC).", "phonopy, phonon density of states from given force constants (12 atoms): 3 s on 4 vCPUs (AMD EPYC).", "phonopy, phonon dispersion from given force constants (12 atoms): 2 s on 4 vCPUs (AMD EPYC).", "Together these used 12 vCPU-hours."]}}